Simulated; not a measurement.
{"formula": "Pt4GaSn", "space_group": "P4/mmm", "property": "Mössbauer parameters", "of": {"nucleus": "119Sn"}, "method": {"name": "r²SCAN", "program": "dft", "known_error": "In our tests its isomer shifts missed 27 measured ones by 0.12 mm/s on average, and its splittings were typically a quarter off, and too large for tin(II)."}, "notes": ["The parameters are for atoms at rest. Velocities are for the γ ray of 23.87 keV. The splitting has the sign of eQVzz, for the excited level's tabulated quadrupole moment Q of −132 mb (Stone, IAEA, INDC(NDS)-0833, 2021).", "The isomer shift is against CaSnO₃ or SnO₂, from the density at the nucleus by a straight line that is fitted to the measured shifts of 27 sites. How well it ranks similar crystals hasn't been tested.", "Spin–orbit coupling is left out, which can move the gradients at and beside Pt and Sn. In our tests it moved some heavy elements' by next to nothing, and Bi's in Bi₂Se₃ by over half."], "structure": {"cell": {"a": 3.957, "c": 6.876}, "sites": [["Pt", "4i", 0, 0.5, 0.2312], ["Ga", "1a", 0, 0, 0], ["Sn", "1d", 0.5, 0.5, 0.5]], "relaxed_in": "r²SCAN", "starting_structure": "a calculated one from the Alexandria database"}, "values": {"sites": {"Sn": {"isomer_shift_mm_per_s": 1.38, "quadrupole_splitting_mm_per_s": 0.78, "Vzz_1e21_V_per_m2": -9.45, "asymmetry": 0, "Vzz_axis": "along c"}}}, "ground_state": {"method": "r²SCAN", "program": "dft", "energy_above_hull_meV_per_atom": 56, "magnetic_order": "none"}, "notes_on_the_results": {"notes": ["By Löwdin's projections, Sn's valence shell holds 1.41 s and 2.58 p electrons, of which the p orbital along the axis of Vzz holds 0.95 electrons, and the two across it 0.81 each on average. These counts move charge from anions to cations, so they compare only between sites with like neighbours, and to about 0.03 electron. In our tests an imbalance of under 0.2 electron followed the gradient poorly. In a few test crystals an s electron was worth about +3.6 mm/s of shift, and a p electron −0.4."]}, "run_times": {"this_property": ["r²SCAN single point with electric field gradients (6 atoms, 3,600 k-points): 14 s on 16 vCPUs (AMD EPYC).", "r²SCAN single point with electric field gradients (6 atoms, 1,728 k-points): 13 s on 4 vCPUs (AMD EPYC).", "r²SCAN single point (6 atoms, 810 k-points): 8 s on 4 vCPUs (AMD EPYC).", "Together these used 5.1 vCPU-minutes."]}}